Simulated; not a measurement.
{"title": "Cl• breaking the Ge–Ge chain bond of (*Ge)(*GeF)GeF₂, on Ge(110), with one F on each top Ge atom (after 1 F₂)", "sort": "a radical's attack on a chain bond", "process": "chemical etching, by neutral molecules or atoms in a vacuum, with no ions, light or solvent", "equation": "(*Ge)(*GeF)GeF₂ + Cl(g) → (*Ge)GeClF₂ + *GeF•", "notation": "A star marks an atom that is bound to the rest of the solid, a dot a dangling bond, and (g) one molecule or atom in the gas.", "surface": "Ge(110), with one F on each top Ge atom. It was made from the H-ended face, with F in place of each H. The surface had already been through (*Ge)(*GeF)₂GeF + F₂(g) → (*Ge)(*GeF)GeF₂ + *GeF₂. Each earlier step gave the lowest such product that a search found, whatever its barrier.", "molecules": ["Cl, chlorine atom"], "series": [{"series": "A radical breaks one of a surface atom's bonds (the surface: Ge(110), with one F on each top Ge atom; the site: 1; the bond: to *GeF (a chain bond); the atom's end groups: F₂; the atom's bonds to the solid: 2; the atom that the radical attacks: the reacting one; the earlier steps: 1 × F₂)", "what_changes": "the etchant", "here": "Cl"}, {"series": "A radical breaks one of a surface atom's bonds (the etchant: Cl; the atom's end groups: F₂; the atom's bonds to the solid: 2; the atom that the radical attacks: the reacting one; the earlier steps: 1 × F₂; the kind of bond: one to the solid)", "what_changes": "the surface and its site", "here": "Ge(110), with one F on each top Ge atom; site 1; (*Ge)(*GeF)GeF₂; bond to *GeF (a chain bond)"}, {"series": "A radical breaks one of a surface atom's bonds (the etchant: Cl; the surface: Ge(110), with one F on each top Ge atom; the site: 1; the atom's end groups at first: F; the atom that the radical attacks: the reacting one; the kind of bond: one to the solid; the earlier steps' gas: F₂)", "what_changes": "the number of earlier steps on that atom", "here": "1, (*Ge)(*GeF)GeF₂, bond to *GeF (a chain bond)"}], "method": {"slab": "The slab was cut from the bulk crystal, with 5 atomic layers and an H-capped back. The lowest layer and its H are held. For this record DFT relaxed all but the 24 held atoms of the slab's 86 (Ge₆₀H₁₂F₁₄), in a periodic cell of 12.00 by 11.31 Å at 90° (1.36 nm²) that is 25 Å high.", "dft": "Plane-wave PAW DFT, with a cutoff of 570 eV (around which the plane waves fade out), a 2×2 mesh of k-points shifted from Γ by 0.5 and 0.5 of a step, Gaussian smearing of 0.01 eV and a dipole correction. Each gas is one molecule in a box, at the same cutoff. Structures were converged on r²SCAN+rVV10's own forces, to 0.03 eV/Å unless a doubt says otherwise, by our optimiser, in which a learned potential only chooses the next point. Each energy is then a single point with a search for lower electronic states, magnetic ones included. The values in HSE06-D3(BJ), rev-vdW-DF2 and RPBE are such single points on r²SCAN+rVV10's structures, and not those methods' own minima or saddles. RPBE has no dispersion term, so can put a state that dispersion binds, as it does a large adsorbed molecule, far too high.", "search": "Paths were searched with the potential PET-MAD (PET-MAD-S 1.6, learned from r²SCAN without spin), with D3(BJ) added. From 1 choice of reacting atoms it relaxed 80 poses with the bonds half made, tried to climb from 1 of them to saddles, and drove the bonds from 26 other starts, and found 0 paths. One of the lowest paths was then tried in DFT. A lower path, or another reaction altogether, may exist. Any barrier between the gas and the path's start wasn't searched for in DFT. Beside those counts, a second search from 21 new starts, with another learned potential, offered DFT one further path. The path that is given came from it. Paths that begin after some other reaction were refused. That was so for 26 of the first search's tries, so another reaction may come first. The lowest product was also sought by a second search, from new starts.", "zero_point_terms": "They are harmonic, from the vibrations of 9 atoms at and around the reacting bonds, with all the others held.", "warnings": "The optimiser's points go through the program's interface for dynamics, which can warn of a trajectory's energy whenever the search jumps to an unrelated structure. A real change of electronic state at a given structure shows against its single point, and is then listed as a doubt."}, "known_errors": ["For five abstractions of H from silanes and germane by H or Br atoms in the gas, whose measured activation energies are 0.03 to 0.22 eV, r²SCAN+rVV10 and HSE06-D3(BJ) gave no barrier, and CCSD(T) on r²SCAN+rVV10's paths was 67% too low, so all missed our mark. The highest step of one atom's removal didn't predict the measured activation energies of eight whole etches of Si and SiO₂, and missed our mark. Three of those, all by halogens or their atoms, had a stage for which no path to a stable product was found, and the other five were off by 0.8 eV on average (about 80%).", "In a random 44 steps with a whole barrier, a harder search from another seed moved that by a mean 0.04 eV (3%), and lowered no highest saddle by over 0.05 eV, but in two it found only a barrier 0.3 or 0.5 eV (5 or 48%) higher. Of eight with a partial or stray path, it lowered one by 1.05 eV (75% of those barriers' mean). Of 11 with no barrier, it gave a saddle in one. ", "Energies are electronic ones, extrapolated to no smearing, with no zero-point, thermal or entropy terms and no spin–orbit coupling. They hold for this slab and coverage, and the slab's size wasn't varied for this case.", "A surface that earlier steps prepared may not be in its lowest form. ", "An earlier step can leave the site far uphill, by up to 4 eV on diamond and SiC and about 1 eV on H-ended (110) faces of Si and Ge. The next step can relieve that strain, which may then be half or more of its reaction energy."], "doubts": ["Semilocal DFT spreads an unpaired electron too widely, which usually lowers a radical's barriers, and can remove them.", "Spin–orbit coupling is left out. It lowers a free halogen atom more than a bound one, so energies from the gas are too low, slightly for Cl and most for I."], "reacting_bonds": {"mechanism_searched": "The radical binds to the reacting Ge atom, and the bond parts. An attack on the bond's other atom is another step.", "site_and_mechanism": "directly", "bonds_to_form": ["Ge49–Cl87"], "bonds_to_break": ["Ge49–Ge57"]}, "outcome": "No barrier was found along this path. DFT followed it downhill to the reacted state. It starts 0.22 eV below the reactants apart, with the gas's nearest atom 3.3 Å from one of the surface's.", "values": [{"quantity": "barrier from the path's start to its end", "definition": "No saddle was found, in r²SCAN+rVV10. The other methods didn't test that.", "eV": {"r²SCAN+rVV10": 0.0}}, {"quantity": "reaction energy", "definition": "The energy of the path's end less that of the reactants apart. It's negative where the step releases energy. The product is the minimum in which this path ends, and may not be the lowest.", "eV": {"r²SCAN+rVV10": -1.96, "HSE06-D3(BJ)": -1.8, "rev-vdW-DF2": -1.94, "RPBE": -1.31}, "agreement": "The slab's 3 methods with dispersion agree on the sign, and span 0.16 eV, or 8% of r²SCAN+rVV10's value. RPBE, without dispersion, has the same sign as r²SCAN+rVV10.", "zero_point_term_to_add_eV": {"r²SCAN+rVV10": 0.03}}], "notes": ["A separate search over sites and conformers found no product of this equation alone that lies more than 0.05 eV below this path's."], "states": {"about": "All of these are r²SCAN+rVV10's, unless a key names another method. An atom's number is its place in the cell, and a bonded neighbour is any atom within about 1.3 times the sum of the covalent radii, which at a saddle can be a mere contact. Energies count from the surface before the step, with any arriving gas far away. Bader's charges are left out where their basins were doubtful, and on a slab with covalent bonds between like atoms, where their signs can mislead. Löwdin's are on another scale, and are too positive by the electrons that their orbitals miss, as their mean shows. Atoms' moments are Hirshfeld's. A slab's gap and edges are those of the whole thin slab at its k-points, surface states and underside included, so they aren't the material's own. Those points omit Γ, so they can overstate even the slab's gap, and serve only to compare states. The dipole is the whole cell's, and is positive where its positive end is on top.", "in_order": [{"state": "the surface before the step", "is": "a minimum", "lengths_Å": {"Ge49–Ge57": 2.46}, "bonded_neighbours_Å": {"Ge49": "F73 1.74, F85 1.75, Ge45 2.43, Ge57 2.46", "Ge57": "F81 1.72, Ge51 2.45, Ge49 2.46, Ge40 2.46"}, "loewdin_charges_e": {"Ge49": 1.02, "Ge57": 0.6, "mean of all atoms": 0.03}, "gap_eV": {"r²SCAN+rVV10": 2.02, "HSE06-D3(BJ)": 2.41}, "band_edges_from_the_vacuum_eV": {"r²SCAN+rVV10": {"highest_filled": -7.6, "lowest_empty": -5.59}, "HSE06-D3(BJ)": {"highest_filled": -7.91, "lowest_empty": -5.49}}, "dipole_e_Å": -1.99}, {"state": "the arriving gas", "is": "an atom of Cl", "bonded_neighbours_Å": {"Cl87": "none"}, "loewdin_charges_e": {"Cl87": 0.01, "mean of all atoms": 0.01}, "moments_muB": {"molecule": 1.0, "Cl87": 1.0}}, {"state": "the path's start", "is": "no minimum, but the point from which DFT's free relaxation began, as the potential's search placed it", "energy_eV": -0.22, "lengths_Å": {"Ge49–Cl87": 3.87, "Ge49–Ge57": 2.45}}, {"state": "the path's end", "is": "a minimum", "energy_eV": -1.96, "lengths_Å": {"Ge49–Cl87": 2.13, "Ge49–Ge57": 3.17}, "bonded_neighbours_Å": {"Ge49": "F85 1.75, F73 1.78, Cl87 2.13, Ge45 2.51", "Ge57": "F81 1.73, Ge51 2.45, Ge40 2.47", "Cl87": "Ge49 2.13"}, "loewdin_charges_e": {"Ge49": 1.14, "Ge57": 0.59, "Cl87": -0.1, "mean of all atoms": 0.03}, "moments_muB": {"cell": 1.0, "Ge57": 0.36}, "gap_eV": {"r²SCAN+rVV10": 0.72, "HSE06-D3(BJ)": 1.06}, "dipole_e_Å": -1.88}]}, "structures": {"about": "Positions in Å of the reacting groups and the atoms that hold them, with the vacuum along +z. The minima and saddles are r²SCAN+rVV10's. The slab is periodic in its plane, so two bonded atoms may be printed a cell apart.", "the path's start": "Ge40 7.97 4.21 13.24; Ge45 6.01 -0.05 13.17; Ge49 6.34 1.03 15.34; Ge51 10.00 1.45 15.26; Ge57 7.98 2.85 15.31; F73 7.21 -0.27 16.10; F81 8.00 4.00 16.60; F85 4.83 0.86 16.20; Cl87 7.59 1.66 18.95", "the path's end": "Ge40 7.99 4.25 13.20; Ge45 6.05 -0.10 13.26; Ge49 5.98 0.37 15.72; Ge51 9.99 1.42 15.18; Ge57 7.95 2.79 15.19; F73 6.05 -1.40 15.95; F81 8.13 3.93 16.48; F85 4.27 0.45 16.06; Cl87 6.97 0.94 17.51"}, "run_times": ["r²SCAN+rVV10 relaxation, with the learned potential PET-MAD choosing the steps, 6 runs (84 to 87 atoms): 72 to 4,552 s each on 16 vCPUs (AMD EPYC, Intel Xeon).", "r²SCAN+rVV10 single point, with a search for lower electronic states, 8 runs (84 to 87 atoms): 170 to 1,265 s each on 16 vCPUs (AMD EPYC, Intel Xeon, Intel Xeon 6975P-C).", "search for the lowest product with the learned potential PET-MAD and D3(BJ), 2 runs (86 to 87 atoms): 184 to 306 s each on 16 vCPUs (AMD EPYC).", "r²SCAN+rVV10 relaxation of a molecule in the DFT code, with the learned potential PET-MAD choosing the steps, 2 runs (1 to 2 atoms): 16 to 77 s each on 8 vCPUs (AMD EPYC).", "r²SCAN+rVV10 single point of a molecule in the DFT code, with a search for lower electronic states, 2 runs (1 to 2 atoms): 18 to 131 s each on 8 vCPUs (AMD EPYC).", "relaxations with the learned potential PET-MAD and D3(BJ) (86 atoms): 174 s on 8 vCPUs (AMD EPYC).", "search for the step's paths with the learned potential PET-MAD and D3(BJ) (87 atoms): 2,820 s on 16 vCPUs (AMD EPYC).", "starts for a second search with the learned potential PET-MAD and D3(BJ) (87 atoms): 146 s on 8 vCPUs (AMD EPYC).", "searches for saddles and their ends with a learned potential, and not DFT (87 atoms): 31 s on one shared H100.", "single points on a second search's paths with the learned potential PET-MAD and D3(BJ) (87 atoms): 41 s on 4 vCPUs (Intel Xeon).", "r²SCAN+rVV10 search for saddles and their ends in the DFT code, with the learned potential PET-MAD choosing the steps (87 atoms): 12,875 s on 16 vCPUs (Intel Xeon).", "first guesses at the step's saddles with the learned potential PET-MAD and D3(BJ) (87 atoms): 160 s on 16 vCPUs (AMD EPYC).", "relaxations with a learned potential, and not DFT (87 atoms): 12 s on one shared H100.", "checks of the proposed structures with the learned potential PET-MAD and D3(BJ) (87 atoms): 25 s on 8 vCPUs (AMD EPYC).", "rev-vdW-DF2 single point of a molecule in the DFT code, with a search for lower electronic states (1 atoms): 84 s on 8 vCPUs (AMD EPYC).", "RPBE single point of a molecule in the DFT code, with a search for lower electronic states (1 atoms): 26 s on 8 vCPUs (AMD EPYC).", "HSE06-D3(BJ) single point of a molecule in the DFT code, with a search for lower electronic states (1 atoms): 34 s on 8 vCPUs (AMD EPYC).", "rev-vdW-DF2 single point, with a search for lower electronic states, 2 runs (86 to 87 atoms): 131 to 384 s each on 16 vCPUs (Intel Xeon).", "RPBE single point, with a search for lower electronic states, 2 runs (86 to 87 atoms): 226 to 318 s each on 16 vCPUs (Intel Xeon).", "HSE06-D3(BJ) single point, with a search for lower electronic states, 2 runs (86 to 87 atoms): 29 to 31 s each on one H100.", "r²SCAN+rVV10 force constants by finite differences in the DFT code, 2 runs (86 to 87 atoms): 1,093 to 1,853 s each on 16 vCPUs (AMD EPYC, Intel Xeon).", "r²SCAN+rVV10 force constants by finite differences in the DFT code (1 atoms): 99 s on 8 vCPUs (AMD EPYC)."]}